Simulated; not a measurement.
{"formula": "C12H15N5O5", "space_group": "P-1", "property": "refractive index and optical absorption", "method": {"name": "r²SCAN+rVV10 by independent particles, moved to HSE06's gap, without excitons, local fields, phonons or spin–orbit coupling", "program": "dft", "known_error": "In our tests on three crystals of molecules or rare-gas atoms the refractive index was 6 to 9% too high, partly because their relaxed cells are denser than the measured ones."}, "notes": ["Local fields, which are strong in a molecule or a molecular ion, would lower the index most along its bonds, and can halve the birefringence, though they hardly changed a carbonate's.", "The onsets rest on HSE06's gap, which is too narrow in such crystals, and leave out excitons, which lower a real edge and so take back much of that error, or reverse it. In our two tests, that gap lay 0.3 and 0.4 eV above the measured edge of absorption.", "Coordinates of k are in the reciprocal axes of the conventional cell."], "caution": "Some of these results are doubtful; see the notes after them.", "structure": {"cell": {"a": 7.702, "b": 8.099, "c": 12.029, "alpha": 72.9, "beta": 79.88, "gamma": 62.84}, "sites": [["C", "2i", -0.0053, 0.4235, 0.2464], ["C", "2i", 0.0589, 0.4284, 0.6967], ["C", "2i", 0.0576, 0.7293, 0.6923], ["C", "2i", 0.1566, 0.4316, 0.5895], ["C", "2i", 0.1522, 0.732, 0.5812], ["C", "2i", 0.2038, 0.5843, 0.53], ["C", "2i", 0.2819, 0.9909, 0.9195], ["C", "2i", 0.3609, 0.1345, 0.9034], ["C", "2i", 0.3836, 0.8441, 0.8501], ["C", "2i", 0.4606, 0.2128, 0.3405], ["C", "2i", 0.4593, 0.6917, 0.224], ["C", "2i", 0.4727, 0.9499, 0.2781], ["H", "2i", -0.017, 0.6864, 0.2609], ["H", "2i", 0.0961, 0.6374, 0.0065], ["H", "2i", 0.1934, 0.3143, 0.5503], ["H", "2i", 0.1426, 0.318, 0.1047], ["H", "2i", 0.13, 0.0711, 0.8923], ["H", "2i", 0.1836, 0.853, 0.5371], ["H", "2i", 0.2758, 0.5892, 0.4442], ["H", "2i", 0.2921, 0.5266, 0.079], ["H", "2i", 0.2736, 0.9225, 1.0116], ["H", "2i", 0.303, 0.2707, 0.3571], ["H", "2i", 0.3002, 0.7525, 0.2312], ["H", "2i", 0.5058, 0.3277, 0.3071], ["H", "2i", 0.4675, 0.8793, 0.579], ["H", "2i", 0.4815, 0.4045, 0.6932], ["H", "2i", 0.4834, 0.3843, 0.8445], ["O", "2i", 0.0688, 0.0111, 0.6855], ["O", "2i", 0.0738, 0.1082, 0.1631], ["O", "2i", 0.3227, 0.231, 0.9732], ["O", "2i", 0.375, 0.6906, 0.8787], ["O", "2i", 0.3846, 0.9122, 0.3688], ["N", "2i", 0.0156, 0.8852, 0.7398], ["N", "2i", 0.0921, 0.4301, 0.1418], ["N", "2i", 0.1437, 0.5824, 0.089], ["N", "2i", 0.4771, 0.1555, 0.8047], ["N", "2i", 0.4793, 0.8972, 0.7475]], "relaxed_in": "r²SCAN+rVV10", "starting_structure": "a measured one from the Crystallography Open Database"}, "values": {"refractive_index_at_long_wavelengths": 1.81, "electronic_permittivity": 3.26, "refractive_index_at_589_nm": 1.91, "refractive_index_at_589_nm_by_polarisation": {"at 37° from a": 1.52, "at 27° from c": 2.01, "at 21° from b": 2.15}, "birefringence_at_long_wavelengths": 0.453, "birefringence_at_589_nm": 0.63, "abbe_number": null, "onset_of_direct_absorption_at_1_per_μm_eV": 2.72, "onset_above_band_gap_eV": 0.06, "onset_of_direct_absorption_at_10_per_μm_eV": 2.79, "direct_absorption_at_589_nm_per_μm": 0, "efficiency_of_an_ideal_solar_cell_0.5_μm_thick_by_direct_absorption_percent": 6.0}, "ground_state": {"method": "r²SCAN+rVV10", "program": "dft", "energy_above_hull_meV_per_atom": 290, "magnetic_order": "none"}, "notes_on_the_results": {"notes": ["Every transition is moved up by 0.71 eV, which makes the least direct gap 2.71 eV, as in HSE06. The band gap in HSE06 is 2.66 eV, and without phonons nothing is absorbed between the two.", "The transition across r²SCAN+rVV10's least direct gap, at the zone-boundary point k = (0.5, 0, 0), is forbidden or nearly so: its Kane energy 2|p|²/m is under 0.01 eV. The first transition at that point whose mean Kane energy is 1 eV or more lies 2.41 eV higher. But absorption is strong just above that gap, so the transition across the least direct gap doesn't describe the edge.", "Some polarisation reaches 1 per μm at 2.71 eV, but from 3.21 to 3.75 eV none does, and only at 4.45 eV do they all. The first polarisation lies at 33° from b and the last at 42° from a, 76° apart. In between, the strongest absorption falls back to 0.00 per μm, at 3.34 eV.", "Up to 10 eV, the mean ε₂, smoothed by 0.1 eV, has 6 peaks, of which the lowest in energy and the most prominent are 2.8 at 2.9 eV, 1.8 at 4.2 eV, 3.3 at 5.6 eV and 2.8 at 6.6 eV.", "The mean index rises by 0.1819 from 656 to 486 nm, for an Abbe number of 5.0, which doesn't count, since the crystal absorbs at or near those wavelengths.", "Sunlight (AM1.5G) offers 4.4 mA/cm² above the band gap of 2.66 eV, of which a film 500 nm thick on a mirror, with no reflection at its front, absorbs 2.8 by direct transitions. With only the radiative loss of a perfect absorber with that gap, a film's efficiency would be 6.0%.", "A weaker band lies below the main absorption, and the onset at 1 per μm may be either's.", "The remaining notes are on the crystal's structure and ground state.", "Its volume ends 8% smaller and its cell's c ends 7% shorter than in the measured structure from which it began. The calculation leaves out thermal and zero-point expansion.", "In our tests on crystals of molecules, so narrow a gap in r²SCAN+rVV10 was typically 25 to 40% narrower than HSE06's, which may itself be too narrow."]}, "run_times": {"this_property": ["HSE06 single point with band energies (74 atoms, 18 k-points, bands at 6 k-points): 60 s on 32 vCPUs (Intel Xeon).", "r²SCAN+rVV10 single point with independent-particle optics (74 atoms, 32 k-points, 283 bands, k·p interpolation between the k-points): 71 s on 16 vCPUs (Intel Xeon).", "r²SCAN+rVV10 single point with independent-particle optics (74 atoms, 32 k-points, 1 k-point for the optics, 93 empty bands): 57 s on 16 vCPUs (Intel Xeon).", "Together these used 66 vCPU-minutes."]}}